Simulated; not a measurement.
{"material": "amorphous Si oxynitride with 48% N", "nominal_atomic_percent": {"N": 29.63, "O": 32.1, "Si": 38.27}, "how_its_cells_were_made": "The learned potential PET-MAD-S 1.6 cooled 6 melts of about 102 atoms (starting temperature 4000 to 4300 K) at 88 to 95 K/ps, with its pressure corrected to DFT's, to 45% of their starting temperature, and then to 300 K in a few ps. VASP, in r²SCAN+rVV10 without spin, then relaxed each glass's atoms and volume at 0 K. Springs kept the hot anions from pairing. So fast a quench leaves more disorder than a real glass has, and the composition may really crystallise or unmix.", "cells": 6, "density": {"method": "The volume that VASP's r²SCAN+rVV10 gave after the learned potential's quench.", "known_error": "It was 4% from the measured density (root mean square) in 45 oxide glasses and dense films.", "g_per_cm3": 2.77}, "thermal_conductivity": {"method": "Calculated by the harmonic theory of Allen and Feldman, in r²SCAN+rVV10 without spin, by our plane-wave PAW DFT code. That relaxed each cell's atoms again at its volume, to 0.003 eV/Å, and found its force constants by perturbation theory, at 500 eV and Γ. They were interpolated to 4×4×4 wavevectors, with the long-ranged forces of the Born charges. A mode's diffusivity sums its couplings to the others by the heat flux, and we gave that sum's delta function a Gaussian's standard deviation of 1.6 to 1.7 meV, which is four spacings of the lower half of the modes. The modes have Bose–Einstein statistics, and the structure is frozen at every temperature. Anharmonicity, the long free paths of sound waves, any electrons' heat and a film's interfaces are left out.", "known_error": "It usually reads low, and it failed its check on films. For about 55 bulk oxide glasses at room temperature, it gave a median 0.8 of the measured value, and 0.65 to 1.1 for eight in ten. About a quarter of those were measured as diffusivities, which we multiplied by our own heat capacities. For 19 oxide and nitride films the median was 0.8 too, but that range was 0.5 to 1.6, and it predicted the changes between one laboratory's films no better than assuming none. In–Zn and In–Ga–Zn oxides read 0.45 to 0.75, and no oxide of Hf or Zr could be checked. Other temperatures are nearly unchecked, and the cold values can be much lower still, as Si₃N₄'s was at 100 K.", "numerical_tests": "In tests on three to fourteen oxide cells each, other k-points, a higher cutoff or HSE06 moved the value at 300 K by under 2%. Twice the atoms moved Al₂O₃'s by 2%, and SiO₂'s by −1 ± 8%. VASP's force constants, with our own sum, agreed within 3% in two cells.", "cautions": ["Some of these results are doubtful; see the notes after them."], "at_300_k_w_per_m_k": 1.15, "its_standard_error_over_the_cells": 0.01, "by_cell_at_300_k_w_per_m_k": {"1": 1.19, "2": 1.14, "3": 1.14, "4": 1.18, "5": 1.15, "6": 1.12}, "thermal_diffusivity_at_300_k_mm2_per_s": 0.59, "by_temperature_w_per_m_k": {"100 K": 0.455, "150 K": 0.707, "200 K": 0.898, "250 K": 1.04, "300 K": 1.15, "400 K": 1.3, "500 K": 1.4, "600 K": 1.46}, "notes_on_the_results": {"cautions": ["In cells 1, 3 and 4, halving or doubling the Gaussian changes the value at 100 K by 11 to 15%."]}}, "minimum_thermal_conductivity": {"method": "Cahill and Pohl's formula, for comparison, with the speeds of sound from Voigt's averages of VASP's r²SCAN+rVV10 elastic constants. For those a learned potential proposed how the ions follow a strain.", "known_error": "For about 75 oxides and nitrides, the value at 300 K was a median 1.0 times the measured one, and 0.7 to 1.6 for eight in ten. Such cells' Young's moduli average about a fifth under the measured ones, so the speeds are probably a tenth low.", "longitudinal_and_transverse_speeds_km_per_s": [8.34, 4.83], "at_300_k_w_per_m_k": 1.4, "at_high_temperature_w_per_m_k": 1.9}, "thermodynamics": {"method": "Our harmonic sums over the same r²SCAN+rVV10 modes of our DFT code, at constant volume.", "known_error": "They weren't checked against measurements. They leave out anharmonicity, expansion, the glass transition and the configurational entropy.", "heat_capacity_j_per_g_k": {"100 K": 0.196, "150 K": 0.348, "200 K": 0.486, "250 K": 0.605, "300 K": 0.706, "400 K": 0.86, "500 K": 0.963, "600 K": 1.03}, "vibrational_entropy_at_300_k_j_per_k_and_mole_of_atoms": 11.4, "zero_point_energy_mev_per_atom": 108.0}, "vibrations": {"method": "Our sums over the same harmonic r²SCAN+rVV10 modes and Allen–Feldman diffusivities of our DFT code, with the cells pooled. A participation ratio is 1 where all atoms share a mode's energy equally.", "known_error": "They weren't checked against measurements. In four cells of various glasses, VASP's wavenumbers agreed within about 5 cm⁻¹ (root mean square). So small a cell describes the lowest band poorly, and overstates a localised mode's participation ratio.", "columns": ["per cent of the modes", "their mean diffusivity in mm²/s", "per cent of the conductivity at 300 K", "their mean participation ratio at Γ", "per cent of the infrared intensity at Γ, by the Born charges of every cell"], "by_wavenumber_per_cm": {"0 to 100": [1.9, 1.615, 9.3, 0.39, 0.1], "100 to 200": [9.0, 0.846, 21.8, 0.47, 0.4], "200 to 300": [12.1, 0.706, 22.7, 0.47, 1.3], "300 to 400": [13.2, 0.596, 18.8, 0.48, 3.6], "400 to 500": [12.1, 0.479, 12.0, 0.47, 7.2], "500 to 600": [7.2, 0.41, 5.1, 0.43, 5.0], "600 to 700": [7.5, 0.392, 4.1, 0.37, 5.6], "700 to 800": [8.2, 0.261, 2.4, 0.31, 9.4], "800 to 900": [7.6, 0.2, 1.3, 0.24, 18.9], "900 to 1000": [7.2, 0.199, 1.0, 0.19, 22.2], "1000 to 1100": [7.2, 0.259, 0.9, 0.21, 16.3], "1100 to 1200": [4.6, 0.256, 0.4, 0.14, 6.7], "1200 to 1300": [1.8, 0.158, 0.1, 0.05, 2.9], "1300 to 1400": [0.2, 0.047, 0.0, 0.03, 0.5]}}, "dielectric_response": {"method": "Perturbation theory in r²SCAN+rVV10 by our DFT code, on a shifted 2×2×2 mesh, with the ions' part from the harmonic modes at Γ. One soft mode can dominate that part in a cell, so these are medians over every cell.", "known_error": "These weren't themselves checked against measurements. In 356 oxide cells both constants were a median 2% above those of a method in VASP, whose static constant erred by about 25% against measured oxides. That one was 1.6 to 1.8 times too high for five of nine films with much La or Zr, and only 0.4 to 0.6 of the four highest measured constants, those of Nb₂O₅, SrTa₂O₆, LaLuO₃ and a bismuth borate.", "electronic_dielectric_constant": 3.14, "static_dielectric_constant": 6.44, "mean_born_charges_e": {"N": -2.19, "O": -1.85, "Si": 3.25}}, "run_times": ["r²SCAN+rVV10 relaxation, perturbation theory with a field and Allen–Feldman sums in our DFT code, 6 runs (99 to 102 atoms): 357 to 450 s each on 16 vCPUs (AMD EPYC)."]}